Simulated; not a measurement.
{"formula": "Li3Nb2VO6", "space_group": "C2/m", "property": "magnetic ground state among collinear orders", "method": {"name": "r²SCAN+U (U = 1 eV on V)", "program": "dft", "known_error": "On oxides and halides with a U in our tests, it told rightly whether a magnet has a net moment or is an antiferromagnet in 158 of 184, missed measured ordered moments by 0.3 μB on average, and gave an order to 10 of 11 that really have none. Its competing phases and elements may have used any of our builds. Put on one zero, their energies agreed within 0.13 meV per atom in nine of ten, but about one magnetic run in fifty ended in another state."}, "notes": ["The moments are spins alone, and a site's is that within a sphere whose radius is about 0.4 of its atom's shortest bond.", "In our tests on oxides, the gap in r²SCAN with a U missed measured ones by 0.5 eV on average, and was about as often too wide as too narrow."], "caution": "Some of these results are doubtful; see the notes after them.", "values": {"magnetic_order": "antiferromagnetic", "kind_of_order_is_decided_in_this_method": false, "net_moment_μB_per_formula_unit": 0.0, "site_moments_μB": {"V": [1.55, -1.55]}, "list_of_orders": [{"order": "the ground state's order (spins opposed in none of the V–V pairs at 2.88 Å, all at 6.08 Å and none at 6.92 Å)", "energy_meV_per_magnetic_atom": -0.4}, {"order": "spins opposed in none of the V–V pairs at 2.88 Å, all at 6.08 Å and all at 6.92 Å", "energy_meV_per_magnetic_atom": -0.2}, {"order": "spins opposed in none of the V–V pairs at 2.88 Å, none at 6.08 Å and all at 6.92 Å", "energy_meV_per_magnetic_atom": -0.1}, {"order": "parallel spins", "energy_meV_per_magnetic_atom": 0}, {"order": "spins opposed in all of the V–V pairs at 2.88 Å, none at 6.08 Å and half at 6.92 Å", "energy_meV_per_magnetic_atom": 26}]}, "structure": {"cell": {"a": 13.538, "b": 2.884, "c": 6.078, "beta": 105.98}, "sites": [["Li", "2a", 0, 0, 0], ["Li", "4i", 0.3424, 0, 0.6604], ["Nb", "4i", 0.3225, 0, 0.1446], ["V", "2c", 0, 0, 0.5], ["O", "4i", 0.1553, 0, 0.1001], ["O", "4i", 0.159, 0, 0.5901], ["O", "4i", 0.4884, 0, 0.2637]], "relaxed_in": "r²SCAN+U (U = 1 eV on V)", "starting_structure": "a calculated one from the Alexandria database"}, "ground_state": {"method": "r²SCAN+U", "program": "dft", "energy_above_hull_meV_per_atom": 94}, "notes_on_the_results": {"notes": ["By their coarse meshes of k-points, the list's energies can be several meV off.", "The magnetic order is undecided, since the lowest states are too close to rank with confidence. One of them has a net moment of 2.0 μB per formula unit, and the values are for another. Spins are parallel out to 5.77 Å, and opposed in all of the V–V pairs at 6.08 Å and in all at 6.73 Å. The spins form alternating (001) layers, 5.8 Å apart.", "This is the lowest state found from eight collinear starts. The list's distances and energies, per V, are from rougher runs with fewer k-points, on the structure relaxed from parallel spins. With the full k-points, and relaxed only where that promised a gain, this state lies 0.4 meV per V below parallel spins. Relaxing this order promised next to no gain, so its structure is the one to which the parallel start relaxed. The list leaves out further states, from +11.0 up.", "The electrons with a U may settle in several states, and this is the lowest that a search found in this cell."]}}